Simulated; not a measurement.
{"formula": "Ba2GeTe2Se2", "space_group": "P2_1/m", "property": "point defect", "of": {"defect": "Se on Ge's site"}, "method": {"name": "r²SCAN+rVV10 supercell at one k-point, searched from several starting structures in PBEsol, corrected for its size, and set against HSE06's band edges", "program": "VASP 6.6.1, with our DFT code for the band edges and the permittivity, and pydefect 0.10.1 for the correction"}, "notes": ["Charges from +2 to 0 were calculated, in a supercell of 56 atoms whose images lie 12.3 Å apart. There, at one mean-value k-point, away from Γ, VASP relaxed twelve defect structures with PBEsol, and then, with r²SCAN+rVV10, the best at each charge that the defect held. A relaxation stops, often at its first step in the second functional, once it is predicted to gain under 4 meV more in the first or 8 meV in the second, and that gain is counted. One that runs out of steps may have up to 50 meV left. The size correction (after Kumagai and Oba) uses a static permittivity of 11.3 to 14.1 by axis.", "The remaining notes are on the crystal's structure and ground state.", "Without spin–orbit coupling, a narrow gap in r²SCAN+rVV10 of a compound of Sb, Te, Hg or Tl can be too wide as well as too narrow.", "With spin–orbit coupling a gap in r²SCAN+rVV10 is usually too narrow, so it needn't be nearer the real one than the gap without."], "caution": "Some of these results are doubtful; see the notes after them.", "structure": {"cell": {"a": 7.429, "b": 7.211, "c": 9.296, "beta": 108.36}, "sites": [["Ba", "2e", 0.219, 0.25, 0.0546], ["Ba", "2e", 0.2292, 0.25, 0.5568], ["Ge", "2e", 0.7856, 0.25, 0.1989], ["Te", "2e", 0.6062, 0.25, 0.3955], ["Te", "2e", 0.6144, 0.25, 0.9112], ["Se", "4f", 0.0039, 0.0041, 0.7458]], "relaxed_in": "r²SCAN+rVV10", "starting_structure": "a calculated one from the Materials Project"}, "values": {"host_band_gap_eV": 1.55, "stable_charges": [2, 0], "further_charges_may_be_stable": true, "transition_levels": [{"charges": "+2/0", "above_valence_band_eV": 0.04, "below_conduction_band_eV": 1.51}], "formation_energy_with_fermi_level_at_valence_band_top_eV": {"+2": 1.84, "+1": 1.98, "0": 1.93}, "formation_energy_with_fermi_level_in_mid_gap_eV": 1.93, "growth_for_these_energies": {"favours_the_defect": "most", "chemical_potentials_from_elements_at_0_K_eV": {"Se": -0.57, "Ge": -0.51}, "in_equilibrium_with": ["solid Ba₂GeTeSe₃ from our own calculations", "solid BaSe from the Materials Project", "solid BaTe₃ from the Materials Project"]}, "opposite_growth": {"chemical_potentials_from_elements_at_0_K_eV": {"Se": -0.86, "Ge": 0.0}, "in_equilibrium_with": ["elemental Ge", "solid BaTe from the Materials Project"], "adds_to_formation_energy_eV": 0.8}}, "ground_state": {"method": "r²SCAN+rVV10", "program": "our DFT code", "energy_above_hull_meV_per_atom": 0, "magnetic_order": "none"}, "notes_on_the_results": {"notes": ["Aligned by the mean electrostatic potential, HSE06's valence-band top lies 0.24 eV below r²SCAN+rVV10's, and its conduction-band bottom 0.19 eV above r²SCAN+rVV10's, whose gap is 1.11 eV with the supercell's settings. These values leave out spin–orbit coupling, which narrows the ground state's gap by 0.11 eV. Unless it is said below, a deep level stays put while those edges move, so its depth changes by that edge's shift.", "The level (+2/0) takes more than one electron at once, but there the charge +1 lies 0.09 eV higher, so near that a negative U isn't shown.", "At a charge of +2, it has 2 Se at 2.37 Å, where Ge had 2 Se at 2.36 Å and 2 Te at 2.58 Å (of which 2 Te are now 3.20 to 3.23 Å away), and lies 0.3 Å off the site, and 2 Te atoms have moved 1.0 to 1.2 Å off their sites, and two Te have formed a bond of 2.84 Å. At a charge of 0, it has 2 Se at 2.44 Å and 2 Te at 2.78 to 2.81 Å, where Ge had 2 Se at 2.36 Å and 2 Te at 2.58 Å.", "No run was made at a negative charge, since the search stops where PBEsol shows no level of the defect's own for more electrons, so such a state isn't ruled out. That near the valence-band top, and at so high a charge, (+2/0) may not lie in the gap at all, given the error of the correction for the cell's size.", "The level (+2/0) lies inside r²SCAN's own valence band, and would leave the gap if it moved with that edge to HSE06's. Only the nearest neighbours are listed, so longer bonds may be left out."], "on_the_method": {"known_error": "This sort of defect wasn't checked systematically, but donors' levels deeper than 0.1 eV were 0.4 eV from measured ones on average, and anion vacancies' 0.6 eV; formation energies were 0.5 eV off for Schottky and Frenkel pairs, nearly all in halides, and a like calculation of neutral oxygen vacancies was 0.8 eV off."}}, "run_times": {"this_property": ["Our DFT code, r²SCAN single point (14 atoms, 24 k-points): 16 s on 4 vCPUs (AMD EPYC).", "Our DFT code, r²SCAN single point (14 atoms, 90 k-points): 15 s on 16 vCPUs (AMD EPYC).", "Our DFT code, r²SCAN single point with band energies (14 atoms, 24 k-points, bands at 75 k-points): 16 s on 16 vCPUs (AMD EPYC).", "Our DFT code, r²SCAN single point with band energies (14 atoms, 24 k-points, bands at 22 k-points): 26 s on 4 vCPUs (AMD EPYC).", "Our DFT code, HSE06 single point with band energies (14 atoms, 36 k-points, bands at 3 k-points): 3.2 min on 32 vCPUs (AMD EPYC).", "Our DFT code, r²SCAN single point with band energies (14 atoms, 40 k-points, bands at 4 k-points): 19 s on 4 vCPUs (AMD EPYC).", "Our DFT code, r²SCAN DFPT Γ-point phonons, permittivity and Born charges with their ground state (14 atoms, 60 k-points, further k-points of its own for the field's response): 3.7 min on 16 vCPUs (AMD EPYC).", "pydefect, finite-size charge corrections, 8 runs: 2 to 3 s each on 4 vCPUs (AMD EPYC), summing to 18 s.", "Its runs, timed or not, include those on the perfect crystal, and any on an element, but not those behind its hull of competing phases."]}}